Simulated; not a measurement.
{"formula": "Tl2CS3", "space_group": "C2/c", "property": "surface energy and band edges", "of": {"face": "(0 0 1)", "termination": "S, with Tl at 0.41 Å beneath it as cut"}, "method": {"name": "r²SCAN+rVV10 on a slab, with HSE06 for the band edges that are marked so", "program": "dft", "known_error": "In our tests on ten faces, ionisation energies were on average 0.4 eV off in HSE06 and 0.8 in r²SCAN, and up to 1.1 and 1.7 too low (MgO), and seven faces' affinities 0.3 and 0.4 eV off on average, and up to 0.9 and 1.2; the surface energy is untested."}, "notes": ["The slab is bare and stoichiometric. A learned potential (PET-OMat) chose its cut and starting positions, from which r²SCAN+rVV10 relaxed it, with its middle held. A reconstruction may have been missed.", "The remaining notes are on the crystal's structure and ground state.", "The gap in r²SCAN+rVV10 is typically 20 to 30% too narrow, by our tests."], "caution": "Some of these results are doubtful; see the notes after them.", "structure": {"cell": {"a": 11.363, "b": 6.228, "c": 9.117, "beta": 118.25}, "sites": [["Tl", "8f", 0.1614, 0.3239, 0.1299], ["C", "4e", 0, 0.9544, 0.25], ["S", "4e", 0, 0.6782, 0.25], ["S", "8f", 0.1127, 0.0936, 0.4212]], "relaxed_in": "r²SCAN+rVV10", "starting_structure": "a calculated one from the Materials Project", "slab": {"atoms": 36, "thickness_A": 24.1, "surface_cell": {"a": 6.48, "b": 6.48, "gamma": 122.5}}}, "values": {"surface_energy_J_per_m2": 0.38, "ionisation_energy_eV": 4.76, "electron_affinity_eV": 3.09, "ionisation_energy_hse06_eV": 4.94, "electron_affinity_hse06_eV": 2.8, "gap_at_face_eV": 1.67, "tensile_surface_stress_averaged_over_directions_N_per_m": 0.4, "outer_atoms_move_out_from_slab_middle_A": {"S": -0.05}}, "ground_state": {"method": "r²SCAN+rVV10", "program": "dft", "energy_above_hull_meV_per_atom": 90, "magnetic_order": "none"}, "notes_on_the_results": {"notes": ["Relaxing moves Tl atoms by up to 1.9 Å, so the values are of a face that has rearranged, and may no longer end as it was cut.", "The cut breaks 11.3 Tl–S (3.06 to 3.11 Å) bonds per nm², besides 5.7 Tl–S (3.70 Å) contacts, for the two new faces together.", "The values leave out spin–orbit coupling, which takes the crystal's gap from 1.67 to 1.61 eV, and can move both band edges.", "The remaining notes are on the crystal's structure and ground state.", "The crystal's relaxation moved far from the starting structure."]}, "run_times": {"this_property": ["The learned potential PET-OMat, first guess at the structure, which DFT may not use (12 atoms): 10 s on 4 vCPUs (AMD EPYC).", "The learned potential PET-OMat, screening and relaxations of candidate slabs, 3 runs (at most 128 atoms): from 48 s (1 face) to 7.7 min (14 faces) on 16 vCPUs, summing to 9.6 min.", "r²SCAN+rVV10 relaxation in a fixed cell, 6 runs (cell with vacuum): from 21 s (36 atoms, 6 k-points, 6 steps) to 46 s (48 atoms, 6 k-points, 9 steps) on 16 vCPUs (AMD EPYC), summing to 2.9 min.", "r²SCAN+rVV10 single point, 8 runs (cell with vacuum): from 9 s (36 atoms, 4 k-points) to 30 s (48 atoms, 12 k-points) on 16 vCPUs (AMD EPYC), summing to 2.3 min.", "r²SCAN+rVV10 single point, 4 runs: from 8 s (12 atoms, 48 k-points) to 14 s (24 atoms, 4 k-points, cell with vacuum) on 4 vCPUs (AMD EPYC), summing to 46 s.", "r²SCAN+rVV10 single point with band energies, 3 runs (cell with vacuum): from 22 s (36 atoms, 16 k-points, bands at 20 k-points) to 41 s (48 atoms, 12 k-points, bands at 20 k-points) on 16 vCPUs (AMD EPYC), summing to 98 s.", "r²SCAN+rVV10 single point with band energies, 2 runs (12 atoms, bands at 1 k-point): 8 s (45 k-points) and 8 s (30 k-points) on 4 vCPUs (AMD EPYC).", "HSE06 single point with band energies (12 atoms, 45 k-points, bands at 4 k-points): 18 s on 16 vCPUs (AMD EPYC).", "HSE06 single point, 3 runs (4 k-points, cell with vacuum): from 19 s (24 atoms) to 39 s (36 atoms) on 16 vCPUs (AMD EPYC), summing to 95 s.", "Together these used 5.0 vCPU-hours.", "These runs were for 3 cuts of its faces together."]}}